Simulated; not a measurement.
{"formula": "BaTi2O5", "space_group": "Pnma", "property": "vacancy", "of": {"defect": "O vacancy", "site": ["O", "4c", 0.0996, 0.25, 0.9246], "charge": 0}, "method": {"name": "r²SCAN supercell, relaxed in a fixed cell", "program": "dft", "known_error": "In 25 pure metals the vacancy's energy was 0.3 eV from the measured one on average and up to 1.1 eV off, and O's in twelve oxides 0.8 eV and up to 1.9; no alloy or metallic compound was checked, and of magnetic compounds only two oxides, whose O vacancies were 0.3 and 0.9 eV too high."}, "notes": ["It is in a supercell of 96 atoms that repeats every 10.3 Å.", "In the compound the chemical potential of O is at most its element's, and wherever it is lower, the vacancy costs less by as much.", "Only the neutral defect was calculated, though in a crystal with a gap a charged one may cost less.", "An element's sites are numbered in the order in which the structure lists them.", "The remaining notes are on the crystal's structure and ground state.", "In a wide-gap oxide of Ti, V, Nb, Ta, Mo or W, the gap in r²SCAN is typically 0 to 15% below the measured edge of absorption, by our tests."], "values": {"formation_energy_with_its_atom_put_in_its_element_eV": 5.64, "the_same_with_no_atom_moved_eV": 6.35, "element_as": "O₂ molecules", "change_of_net_moment_muB": 1.9}, "structure": {"cell": {"a": 10.304, "b": 3.919, "c": 10.913}, "sites": [["Ba", "4c", 0.05, 0.25, 0.177], ["Ti", "4c", 0.1468, 0.25, 0.5923], ["Ti", "4c", 0.2662, 0.25, 0.8974], ["O", "4c", 0.0996, 0.25, 0.9246], ["O", "4c", 0.1992, 0.25, 0.417], ["O", "4c", 0.2654, 0.25, 0.7201], ["O", "4c", 0.3258, 0.25, 0.0694], ["O", "4c", 0.4893, 0.25, 0.8508]], "relaxed_in": "r²SCAN", "starting_structure": "a calculated one from the Materials Project"}, "ground_state": {"method": "r²SCAN", "program": "dft", "energy_above_hull_meV_per_atom": 1, "magnetic_order": "none"}, "notes_on_the_results": {"notes": ["Of the sites that DFT relaxed, the cheapest is O1.", "Relaxing moves the nearest atom, Ti, by 0.59 Å outwards. The distances that shorten by 0.4 Å or more, to under 3.6 Å, are 1 O–Ti from 2.35 to 1.82 Å and 1 Ti–Ti from 3.92 to 3.47 Å.", "The crystal's gap in r²SCAN is 3.30 eV, and the vacancy leaves 2.0 electrons in levels about 0.2 eV under the conduction band. In so small a cell, the vacancy's energy can lie 0.5 eV from a lone one's.", "A learned potential (PET-OMat) gave DFT its first guesses, and found no other low minimum by pushing the atoms around this vacancy. From the undistorted crystal, DFT reached the same energy. Also relaxed: O4, 0.09 eV higher (its largest move is O's 0.14 Å and its highest filled level lies about 2.7 eV above the valence band); O5, 0.23 eV higher (its largest move is Ti's 0.24 Å and its highest filled level lies about 3.1 eV above the valence band); O2, 0.24 eV higher (its largest move is Ba's 0.09 Å and its highest filled level lies about 2.6 eV above the valence band); O3 from the undistorted crystal, 0.67 eV higher."]}, "run_times": {"this_property": ["The learned potential PET-OMat, relaxations of a supercell with a vacancy (95 atoms, 5 defect positions): 2.0 min on 16 vCPUs (Intel Xeon).", "r²SCAN relaxation in a fixed cell, 12 runs (4 k-points): from 39 s (95 atoms, 6 steps) to 3.7 min (95 atoms, spin-polarised, 13 steps) on 16 vCPUs (AMD EPYC), summing to 15 min.", "r²SCAN single point, 30 runs: from 13 s (32 atoms, 81 k-points) to 3.0 min (95 atoms, 3×3×3 k-mesh, spin-polarised) on 16 vCPUs (AMD EPYC), summing to 32 min.", "r²SCAN single point (32 atoms, 12 k-points): 16 s on 4 vCPUs (AMD EPYC).", "Together these used 13 vCPU-hours.", "Its runs, timed or not, include those on the perfect crystal, but not any shared ones behind its element's energy."]}}